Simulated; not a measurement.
{"formula": "C9H20O4S2", "space_group": "P-1", "property": "spin–orbit splittings at the band edges", "method": {"name": "r²SCAN with spin–orbit coupling", "program": "dft", "known_error": "In our tests on 11 semiconductors with no atom heavier than tellurium, r²SCAN's split-off energies were typically 5% under the measured ones (in Carrier and Wei, arXiv:cond-mat/0403409), while its gaps are usually too narrow, and its spin splittings have had only one test against measurement (Sakano et al., arXiv:1205.3005)."}, "notes": ["The bands, and so the gap, were made self-consistent with spin–orbit coupling, with no atom moved.", "The crystal has an inversion, which with time reversal keeps every level twofold, so no band's spins are split.", "Coordinates of k are in the reciprocal axes of the conventional cell.", "The remaining notes are on the crystal's structure and ground state.", "In a crystal of molecules, the gap in r²SCAN+rVV10 was typically 35 to 45% narrower than by G₀W₀ in our tests."], "values": {"r²SCAN_gap_without_the_coupling_eV": 6.23, "r²SCAN_gap_with_the_coupling_eV": 6.23, "valence_top_at": "zone-boundary point k = (0, 0, 0.5)", "conduction_bottom_at": "Γ", "valence_spin_splitting_meV": 0, "valence_spin_splitting_coefficient_α_eV_Å": 0, "conduction_spin_splitting_meV": 0, "conduction_spin_splitting_coefficient_α_eV_Å": 0}, "structure": {"cell": {"a": 5.413, "b": 7.914, "c": 13.654, "alpha": 97.12, "beta": 95.99, "gamma": 90.72}, "sites": [["C", "2i", 0.0274, 0.2505, -0.0003], ["C", "2i", 0.0418, 0.2759, 0.1127], ["C", "2i", 0.176, 0.1567, 0.6037], ["C", "2i", 0.2399, 0.7611, 0.0488], ["C", "2i", 0.2514, 0.7864, 0.1618], ["C", "2i", 0.2707, 0.651, 0.5654], ["C", "2i", 0.3122, 0.2852, 0.1574], ["C", "2i", 0.3355, 0.6769, 0.677], ["C", "2i", 0.4399, 0.171, 0.6555], ["H", "2i", 0.0506, 0.6068, 0.8622], ["H", "2i", 0.0556, 0.8295, 0.8616], ["H", "2i", 0.1237, 0.1348, 0.9745], ["H", "2i", 0.0694, 0.6528, 0.5501], ["H", "2i", 0.1265, 0.355, 0.9738], ["H", "2i", 0.0732, 0.2719, 0.623], ["H", "2i", 0.0747, 0.0476, 0.6231], ["H", "2i", 0.1642, 0.6802, 0.1908], ["H", "2i", 0.1653, 0.9043, 0.1901], ["H", "2i", 0.1839, 0.14, 0.5235], ["H", "2i", 0.2634, 0.5726, 0.7121], ["H", "2i", 0.268, 0.7973, 0.7111], ["H", "2i", 0.3367, 0.6449, 0.0246], ["H", "2i", 0.3391, 0.8669, 0.0239], ["H", "2i", 0.3326, 0.5289, 0.5318], ["H", "2i", 0.3509, 0.7523, 0.5301], ["H", "2i", 0.41, 0.168, 0.1371], ["H", "2i", 0.4149, 0.3929, 0.1366], ["H", "2i", 0.4564, 0.7184, 0.3608], ["H", "2i", 0.4546, 0.9441, 0.3605], ["O", "2i", 0.2308, 0.1667, 0.3237], ["O", "2i", 0.2342, 0.4787, 0.3221], ["O", "2i", 0.3181, 0.0496, 0.8155], ["O", "2i", 0.3195, 0.3625, 0.8142], ["S", "2i", 0.3383, 0.3154, 0.2894], ["S", "2i", 0.433, 0.2003, 0.7863]], "relaxed_in": "r²SCAN+rVV10", "starting_structure": "a measured one from the Crystallography Open Database"}, "ground_state": {"method": "r²SCAN+rVV10", "program": "dft", "energy_above_hull_meV_per_atom": 111, "magnetic_order": "none"}, "notes_on_the_results": {"notes": ["Without the coupling, neither edge is a threefold level that lies clear of the other bands, so no split-off energy is given.", "The remaining notes are on the crystal's structure and ground state.", "Its volume ends 7% smaller than in the measured structure from which it began. The calculation leaves out thermal and zero-point expansion."]}, "run_times": {"this_property": ["r²SCAN single point, 2 runs (70 atoms): 6 s (18 k-points) and 60 s (80 k-points) on 16 vCPUs (Intel Xeon).", "r²SCAN single point with band energies, 2 runs (70 atoms, 18 k-points): 27 s (bands at 29 k-points) and 69 s (bands at 109 k-points) on 16 vCPUs (Intel Xeon).", "r²SCAN+SOC single point with band energies (70 atoms, 18 k-points, with a search for the band edges over many further k-points): 45 s on 16 vCPUs (Intel Xeon).", "Together these used 55 vCPU-minutes."]}}